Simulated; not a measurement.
{"formula": "Ba3MgRe2N6", "space_group": "P-3m1", "property": "effective masses", "method": {"name": "r²SCAN without spin–orbit coupling or phonons, as the bare bands' conductivity masses, averaged over each edge's carriers at 300 K", "program": "The DFT code and BoltzTraP2 26.3.1", "known_error": "In our tests against HSE06 with spin–orbit coupling, r²SCAN's mean masses were 8% off for the electrons of 12 semiconductors and 13% off for the holes of nine, which were mostly too light."}, "notes": ["A carrier's mass is the harmonic mean over directions.", "The distance to the next band is the least at one k-point, among the states within 0.1 eV of the edge.", "Spin–orbit coupling on its heavy atoms can change the masses markedly.", "Values are capped at 50 mₑ. A heavier mass is only rough, and the interpolation's noise can make it far too light.", "The remaining notes are on the crystal's structure and ground state.", "The gap in r²SCAN is typically 20 to 30% too narrow, by our tests."], "values": {"electron_mass_mₑ": 0.9, "electron_masses_by_direction_mₑ": {"in the ab plane": 0.91, "along c": 0.88}, "electron_density_of_states_mass_mₑ": 1.4, "effective_density_of_conduction_states_at_300_K_per_cm3": 4.3e+19, "conduction_bottom_at": "A", "distance_to_the_next_conduction_band_eV": 0.0, "hole_mass_mₑ": 1.5, "hole_masses_by_direction_mₑ": {"in the ab plane": 0.99, "along c": "over 50"}, "hole_density_of_states_mass_mₑ": 2.7, "effective_density_of_valence_states_at_300_K_per_cm3": 1.1e+20, "valence_top_at": "Γ", "distance_to_the_next_valence_band_eV": 0.6}, "structure": {"cell": {"a": 6.12, "c": 7.121}, "sites": [["Ba", "1a", 0, 0, 0], ["Ba", "2d", "1/3", "2/3", 0.3014], ["Mg", "1b", 0, 0, 0.5], ["Re", "2d", "1/3", "2/3", 0.7527], ["N", "6i", 0.1694, 0.8306, 0.697]], "relaxed_in": "r²SCAN", "starting_structure": "a calculated one from the Alexandria database"}, "ground_state": {"method": "r²SCAN", "program": "dft", "energy_above_hull_meV_per_atom": 0, "magnetic_order": "none"}, "notes_on_the_results": {"notes": ["Two bands meet at the conduction bottom, to within 5 meV.", "Holes, whose edge lies at Γ: 0.99 mₑ in the ab plane and 110 along c, with a harmonic mean of 1.47. Their density-of-states mass, with all bands and valleys, is 2.74 mₑ. At the edge's own wavevector, the next band lies 0.63 eV lower. Among the states within 0.1 eV of the edge, that vertical distance falls to about 0.60 eV."]}, "run_times": {"this_property": ["r²SCAN single point with band energies, 2 runs (12 atoms, 4×4×4 k-mesh): 13 s (bands at 38 k-points) and 16 s (bands at 5 k-points) on 4 vCPUs (Intel Xeon).", "r²SCAN single point with band energies, 4 runs (12 atoms, 4×4×4 k-mesh): from 7 s (bands at 176 k-points) to 12 s (bands at 320 k-points) on 16 vCPUs, summing to 35 s.", "BoltzTraP2, band interpolation and Boltzmann transport (12 atoms, 4 bands, 345 irreducible k-points): 16 s on 4 vCPUs (AMD EPYC).", "Together these used 12 vCPU-minutes."]}}